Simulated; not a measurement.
{"material": "amorphous SiO₂/largely crystalline HfO₂ with an oxide layer of 50% Al and 50% Ti, at 3.6×10¹⁴ cations/cm²", "family": "thinner and thicker dipole layers between amorphous silica and largely crystalline hafnia", "design": {"dopant": "Al", "codopant": "Ti", "share": 50, "cations": 4}, "added_cations_1e14_per_cm2": {"Al": 1.81, "Ti": 1.81}, "method": "Learned potentials made this structure. NEP89 quenched the two films, and PET-MAD relaxed them, and then, with every mass set to 25 u, melted the middle of the stack at 5000 K, held it at 3200 K for 4.5 ps, cooled it to 1400 K in 9 ps and then to 100 K, and relaxed it. r²SCAN at 500 eV (PAW, Γ point, dipole correction) then relaxed it for up to 12 steps, towards 0.12 eV/Å. Atoms tagged 0 stayed where the potentials put them, and those tagged 2 moved as one body. The undoped stacks' and crystalline oxides' values were calculated beforehand in the DFT code, with the same PAW files. A threshold shift is the vacuum step of a blank, which is the same stack with a layer of HfO₂, less this stack's. The blank's layer has as many cations as this one. What HSE06 adds to the blank is taken from a blank with eight. No cell was tested for whether bonds still join the silica to the hafnia.", "check_against_measurements": "At this dose the method failed its check. With La, Al and Y, mean shifts from the blank were 0.165 V off, where predicting no shift gives 0.166, though the three came out in the measured order. From the stack with no layer, which wasn't the check's zero, they were 0.05 V off. The measured values were interpolated or scaled from other doses, and the other elements and quantities are unchecked at this one. Measured with Al alone, in other stacks: +40 mV for each 10¹⁴/cm² (Suarez-Segovia et al., IEEE Electron Device Letters), and +0.12 V for 0.56 nm of its oxide (Zheng et al., IEEE Transactions on Electron Devices, 2022). Measured with Ti alone, in other stacks: about +0.25 V for 1 nm of its oxide (Maeng et al., Applied Physics Letters 96, 082905, 2010).", "limits": "There is no silicon channel, gate metal or fixed charge, and the layer was put at the interface by hand. The potentials have no explicit long-range electrostatics. PET-MAD's energies favour large dipoles more than r²SCAN's do, so it probably exaggerates differences between layers. The slab's free faces can set its gap. The melt's height is fixed by an assumed volume for each oxide, which the added thickness mostly repeats.", "note": "This is one small glass. Its step scatters from glass to glass by 0.6 to 1.2 V, depending on the layer, so only the mean of many is a prediction. A state's shares are as the DFT code divides it among the atoms, and another division would give other shares.", "zero_of_the_shifts": "The blank only adds HfO₂ to HfO₂, which should shift nothing, yet its vacuum step lies 0.21 ± 0.05 V from that of the stack with no layer, for an unknown cause. So the zero of these shifts is unsure by about that much, and those from the blank were mostly more negative than the measured ones.", "threshold_shift_of_all_cells_V": {"mean": 0.027, "standard_error": 0.071, "cells": 127, "mean_from_the_stack_with_no_layer": 0.244}, "r2SCAN": {"vacuum_step_hafnia_less_silica_eV": -1.693, "slab_gap_eV": 2.881, "highest_filled_state_shares": {"Si": 0.01, "O": 0.95, "Hf": 0.03, "Al": 0.01, "Ti": 0.0}, "lowest_empty_state_shares": {"Si": 0.01, "O": 0.2, "Hf": 0.02, "Al": 0.0, "Ti": 0.77}, "threshold_shift_V": -0.242, "largest_force_left_eV_per_angstrom": 0.119, "dopants": {"Al": {"effective_coordination_number": 4.3, "oxygen_bond_angstrom": 1.787, "share_of_its_oxygens_on_Si": 0.56, "share_of_its_oxygens_on_Hf": 0.67}, "Ti": {"effective_coordination_number": 4.15, "oxygen_bond_angstrom": 1.876, "share_of_its_oxygens_on_Si": 0.33, "share_of_its_oxygens_on_Hf": 0.56}}, "Si_O_Si_bridges": 38, "oxygens_on_one_Si": 20, "O_O_bonds": 0}, "structure_from_the_learned_potentials": {"cell_angstrom": [10.5, 10.5, 28.0], "elements": "Si O O O O Si Si O O O Si O Si O O Si Si O Si Si O O O O O O O Si O O Si O O O O O O O Si O Si Si O O Si O Si O O O O Si O O O O Si O O O Si O O Si O O Si O O Si Si Si O Hf Hf O O O O O O O O Hf O Hf O O O O O Hf O Hf O Hf O O O O O Hf Hf O O Hf Hf O O O O O Hf Hf O O O O Hf Hf O O O O Hf Hf O O O O Hf Hf O O Hf Hf O Hf Hf O O O Hf O O O O Al O O Ti O Ti Al O", "tags": "00000101101101110010101010110010110000110110010101101101111000011010010022122212111111222121212112212111221211122211112212211211122222211221221111111111111", "positions_angstrom": [[2.89, 8.423, 5.932], [7.888, 6.806, 6.28], [8.286, 2.009, 7.258], [9.665, 8.575, 5.784], [4.387, 8.602, 5.356], [7.864, 2.517, 11.183], [6.776, 9.222, 8.813], [3.658, 3.318, 10.704], [10.068, 3.132, 14.066], [8.072, 8.752, 7.949], [0.403, 8.507, 10.982], [3.029, 3.737, 13.448], [1.938, 3.24, 6.999], [6.834, 0.179, 9.5], [7.595, 4.714, 14.879], [7.837, 4.675, 9.317], [1.843, 8.073, 8.473], [3.144, 2.26, 6.519], [7.926, 7.256, 10.812], [1.388, 6.0, 6.473], [4.326, 0.52, 10.546], [4.971, 0.527, 5.766], [3.498, 7.613, 13.476], [1.742, 9.541, 5.574], [8.596, 3.517, 10.123], [8.966, 5.626, 8.468], [7.336, 5.772, 10.356], [6.174, 4.626, 15.578], [0.643, 9.047, 7.932], [0.4, 2.81, 6.694], [10.43, 1.122, 10.376], [2.182, 4.626, 6.236], [4.306, 0.706, 15.458], [7.432, 3.184, 12.594], [7.006, 9.18, 5.521], [5.868, 2.868, 6.211], [1.496, 6.551, 8.005], [10.315, 5.756, 6.176], [2.271, 8.706, 13.3], [6.778, 8.152, 10.002], [8.16, 8.385, 6.355], [4.267, 0.159, 12.156], [6.267, 2.245, 10.741], [10.125, 0.452, 6.304], [8.85, 5.644, 6.844], [1.158, 2.138, 10.785], [0.329, 9.528, 6.394], [1.718, 8.106, 10.06], [4.987, 1.571, 8.27], [9.027, 1.392, 11.22], [5.393, 9.55, 12.37], [9.874, 1.693, 7.276], [0.218, 10.096, 10.756], [2.828, 10.002, 12.48], [2.157, 7.042, 5.496], [7.518, 7.361, 12.33], [5.578, 0.526, 16.43], [1.472, 4.683, 10.95], [5.29, 5.99, 15.614], [5.635, 9.435, 7.686], [4.702, 1.822, 6.677], [6.578, 3.609, 8.572], [3.113, 8.473, 7.549], [0.179, 2.344, 15.37], [0.944, 8.206, 12.473], [1.97, 3.516, 8.583], [2.098, 3.408, 10.204], [10.328, 1.296, 8.76], [8.047, 4.34, 6.38], [5.547, 1.149, 9.714], [7.188, 3.207, 7.102], [5.518, 9.542, 6.073], [3.417, 2.135, 20.816], [10.416, 0.664, 22.209], [3.45, 5.627, 14.325], [6.913, 2.134, 20.821], [5.162, 4.622, 22.586], [5.168, 7.063, 22.637], [2.854, 5.043, 16.129], [5.169, 9.871, 22.582], [3.985, 8.084, 16.743], [5.129, 0.698, 18.059], [8.731, 8.4, 19.04], [3.344, 1.514, 18.59], [4.451, 1.58, 12.98], [10.379, 4.101, 18.412], [10.414, 4.662, 20.629], [10.411, 7.386, 20.824], [10.422, 9.913, 20.625], [7.838, 0.646, 18.429], [1.669, 9.868, 22.58], [5.656, 7.662, 12.899], [3.414, 4.663, 20.63], [3.084, 4.613, 17.972], [10.415, 2.137, 20.823], [6.819, 2.305, 18.224], [1.208, 5.639, 18.221], [3.415, 7.383, 20.826], [8.663, 4.622, 22.585], [9.12, 5.805, 18.29], [6.919, 7.382, 20.818], [0.981, 10.054, 16.259], [7.154, 5.66, 18.57], [1.78, 3.148, 18.956], [1.669, 1.81, 22.632], [3.418, 0.664, 22.207], [4.788, 3.497, 12.317], [8.661, 7.066, 22.644], [5.117, 3.602, 14.826], [10.113, 0.87, 15.699], [2.118, 0.31, 17.72], [3.421, 9.908, 20.626], [6.915, 5.916, 22.213], [8.663, 3.252, 21.111], [5.047, 3.095, 19.053], [4.362, 6.057, 18.497], [10.466, 3.316, 16.651], [6.588, 1.782, 16.314], [6.914, 0.666, 22.212], [8.664, 8.502, 21.109], [5.167, 8.653, 19.076], [1.662, 4.618, 22.585], [8.669, 9.875, 22.577], [6.58, 4.338, 17.199], [0.818, 4.504, 12.801], [1.664, 8.499, 21.109], [1.77, 2.014, 15.074], [10.477, 8.5, 16.867], [6.795, 7.273, 17.549], [5.163, 1.815, 22.639], [5.164, 3.254, 21.111], [5.168, 8.5, 21.11], [1.659, 7.06, 22.638], [6.916, 9.912, 20.628], [10.41, 5.914, 22.214], [7.05, 9.378, 18.485], [6.245, 8.071, 14.588], [1.666, 3.252, 21.109], [3.412, 5.914, 22.216], [9.515, 5.117, 12.572], [8.663, 1.815, 22.638], [6.916, 4.66, 20.63], [0.003, 7.418, 18.436], [8.474, 3.39, 18.956], [1.822, 9.23, 14.749], [9.494, 7.73, 10.596], [4.962, 5.492, 12.762], [8.547, 4.128, 13.593], [1.544, 5.886, 13.875], [3.531, 2.731, 16.991], [3.572, 2.366, 15.071], [6.292, 9.575, 16.559], [3.676, 7.763, 18.429], [5.682, 7.736, 16.168], [1.831, 8.16, 18.967]]}, "structure_after_r2SCAN": {"cell_angstrom": [10.5, 10.5, 28.0], "elements": "Si O O O O Si Si O O O Si O Si O O Si Si O Si Si O O O O O O O Si O O Si O O O O O O O Si O Si Si O O Si O Si O O O O Si O O O O Si O O O Si O O Si O O Si O O Si Si Si O Hf Hf O O O O O O O O Hf O Hf O O O O O Hf O Hf O Hf O O O O O Hf Hf O O Hf Hf O O O O O Hf Hf O O O O Hf Hf O O O O Hf Hf O O O O Hf Hf O O Hf Hf O Hf Hf O O O Hf O O O O Al O O Ti O Ti Al O", "tags": "00000101101101110010101010110010110000110110010101101101111000011010010022122212111111222121212112212111221211122211112212211211122222211221221111111111111", "positions_angstrom": [[2.89, 8.423, 5.932], [7.888, 6.806, 6.28], [8.286, 2.009, 7.258], [9.665, 8.575, 5.784], [4.387, 8.602, 5.356], [7.808, 2.514, 11.204], [6.776, 9.222, 8.813], [3.575, 3.299, 10.751], [9.951, 3.006, 14.143], [8.072, 8.752, 7.949], [0.339, 8.488, 10.971], [2.952, 3.638, 13.514], [1.938, 3.24, 6.999], [6.822, 0.18, 9.508], [7.473, 4.529, 15.011], [7.817, 4.685, 9.316], [1.843, 8.073, 8.473], [3.144, 2.26, 6.519], [7.849, 7.26, 10.832], [1.388, 6.0, 6.473], [4.311, 0.474, 10.554], [4.971, 0.527, 5.766], [3.373, 7.528, 13.469], [1.742, 9.541, 5.574], [8.547, 3.55, 10.185], [8.966, 5.626, 8.468], [7.274, 5.787, 10.326], [6.038, 4.448, 15.689], [0.643, 9.047, 7.932], [0.4, 2.81, 6.694], [10.38, 1.107, 10.372], [2.182, 4.626, 6.236], [4.147, 0.55, 15.506], [7.355, 3.109, 12.641], [7.006, 9.18, 5.521], [5.868, 2.868, 6.211], [1.496, 6.551, 8.005], [10.315, 5.756, 6.176], [2.178, 8.654, 13.3], [6.731, 8.161, 10.002], [8.16, 8.385, 6.355], [4.204, 0.085, 12.16], [6.212, 2.244, 10.745], [10.125, 0.452, 6.304], [8.85, 5.644, 6.844], [1.101, 2.123, 10.805], [0.329, 9.528, 6.394], [1.672, 8.093, 10.063], [4.987, 1.571, 8.27], [8.974, 1.388, 11.204], [5.303, 9.455, 12.404], [9.874, 1.693, 7.276], [0.16, 10.078, 10.745], [2.751, 9.945, 12.48], [2.157, 7.042, 5.496], [7.411, 7.331, 12.348], [5.379, 0.303, 16.515], [1.366, 4.65, 10.978], [5.144, 5.803, 15.708], [5.635, 9.435, 7.686], [4.702, 1.822, 6.677], [6.578, 3.609, 8.572], [3.113, 8.473, 7.549], [0.049, 2.182, 15.427], [0.854, 8.174, 12.469], [1.97, 3.516, 8.583], [2.03, 3.4, 10.214], [10.328, 1.296, 8.76], [8.047, 4.34, 6.38], [5.522, 1.132, 9.719], [7.188, 3.207, 7.102], [5.518, 9.542, 6.073], [3.207, 1.852, 20.936], [10.206, 0.382, 22.329], [3.307, 5.537, 14.364], [6.703, 1.852, 20.941], [4.952, 4.339, 22.706], [4.958, 6.78, 22.757], [2.693, 4.867, 16.144], [4.959, 9.589, 22.702], [3.789, 7.859, 16.837], [4.891, 0.474, 18.123], [8.526, 8.135, 19.148], [3.13, 1.32, 18.67], [4.372, 1.49, 13.0], [10.161, 3.844, 18.526], [10.204, 4.38, 20.749], [10.201, 7.103, 20.944], [10.212, 9.631, 20.745], [7.614, 0.388, 18.567], [1.459, 9.586, 22.7], [5.544, 7.564, 12.946], [3.204, 4.38, 20.75], [2.82, 4.414, 17.984], [10.205, 1.854, 20.943], [6.621, 2.059, 18.333], [0.974, 5.39, 18.275], [3.205, 7.101, 20.946], [8.453, 4.339, 22.705], [8.903, 5.553, 18.43], [6.709, 7.099, 20.938], [0.814, 9.834, 16.304], [6.946, 5.438, 18.706], [1.571, 2.908, 19.061], [1.459, 1.528, 22.752], [3.208, 0.382, 22.327], [4.706, 3.403, 12.36], [8.451, 6.784, 22.764], [5.015, 3.407, 14.935], [10.006, 0.688, 15.712], [1.931, 0.107, 17.767], [3.211, 9.626, 20.746], [6.705, 5.633, 22.333], [8.453, 2.969, 21.231], [4.864, 2.818, 19.178], [4.096, 5.812, 18.582], [10.293, 3.095, 16.748], [6.428, 1.531, 16.43], [6.704, 0.384, 22.332], [8.454, 8.219, 21.229], [4.956, 8.393, 19.19], [1.452, 4.336, 22.705], [8.459, 9.592, 22.697], [6.39, 4.133, 17.316], [0.696, 4.387, 12.822], [1.454, 8.217, 21.229], [1.643, 1.935, 15.115], [10.344, 8.265, 16.948], [6.586, 7.028, 17.663], [4.953, 1.532, 22.759], [4.954, 2.971, 21.231], [4.958, 8.217, 21.23], [1.449, 6.778, 22.758], [6.706, 9.629, 20.748], [10.2, 5.632, 22.334], [6.843, 9.125, 18.604], [6.058, 7.897, 14.675], [1.456, 2.97, 21.229], [3.202, 5.631, 22.336], [9.398, 5.013, 12.682], [8.453, 1.532, 22.758], [6.706, 4.377, 20.75], [-0.208, 7.184, 18.52], [8.282, 3.115, 19.072], [1.712, 9.136, 14.762], [9.422, 7.716, 10.62], [4.87, 5.391, 12.864], [8.445, 4.008, 13.703], [1.418, 5.773, 13.888], [3.343, 2.545, 17.079], [3.45, 2.242, 15.139], [6.07, 9.341, 16.682], [3.458, 7.538, 18.522], [5.504, 7.535, 16.261], [1.614, 7.9, 19.087]]}, "run_times": ["melt and quench of 2 cells with the learned potential PET-MAD, 64 runs (155 atoms): 1,878 to 4,129 s each on 4 vCPUs (AMD EPYC, Intel Xeon).", "r²SCAN relaxation, 128 runs (155 atoms): 105 to 705 s each on 16 vCPUs (AMD EPYC, Intel Xeon).", "HSE06 single point, 4 runs (155 atoms): 358 to 824 s each on 16 vCPUs (AMD EPYC, Intel Xeon)."]}